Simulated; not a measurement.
{"formula": "CaRh2In", "space_group": "Fm-3m", "property": "plasma frequency and Fermi velocity", "method": {"name": "r²SCAN", "program": "The DFT code and BoltzTraP2 26.3.1", "known_error": "In our tests on 28 metals, its plasma frequencies missed the measured ones by 13% in the median and were mostly too high, most of all in the magnets Fe and FeSn, at 1.7 and 2.6 times the measured."}, "notes": ["BoltzTraP2 interpolated the bands from 104 irreducible k-points. The sums over the Fermi surface are at 300 K, without spin–orbit coupling. The plasma frequency is Drude's, unscreened. All electrons are taken to have one mean free path λ, which isn't calculated. Correlations that make electrons heavier are left out."], "values": {"plasma_frequency_eV": 5.03, "rms_fermi_velocity_1e5_m_per_s": 6.03, "resistivity_times_mean_free_path_1e-16_ohm_m2": 12.0}, "structure": {"cell": {"a": 6.558}, "sites": [["Ca", "4a", 0, 0, 0], ["Rh", "8c", 0.25, 0.25, 0.25], ["In", "4b", 0.5, 0.5, 0.5]], "relaxed_in": "r²SCAN", "starting_structure": "a calculated one from the Alexandria database"}, "ground_state": {"method": "r²SCAN", "program": "dft", "energy_above_hull_meV_per_atom": 59, "magnetic_order": "none"}, "notes_on_the_results": {"notes": ["On their own k-mesh, these sums have 0.47 states per eV and atom at the Fermi level."]}, "run_times": {"this_property": ["r²SCAN single point with band energies, 3 runs (4 atoms, 9×9×9 k-mesh): from 6 s (bands at 45 k-points) to 12 s (bands at 320 k-points) on 4 vCPUs (AMD EPYC), summing to 25 s.", "BoltzTraP2, band interpolation and Boltzmann transport, 2 runs (4 atoms, 3 bands): 8 s (45 irreducible k-points) and 10 s (104 irreducible k-points) on 4 vCPUs (AMD EPYC).", "Together these used 2.9 vCPU-minutes."]}}